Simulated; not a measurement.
{"material": "amorphous SiO₂/largely crystalline HfO₂ with an oxide layer of 50% Ge and 50% Tl", "family": "dipole layers between amorphous silica and largely crystalline hafnia", "design": {"dopant": "Tl", "codopant": "Ge", "share": 50}, "added_cations_1e14_per_cm2": {"Ge": 3.63, "Tl": 3.63}, "method": "Learned potentials made this structure. NEP89 quenched the two films, and PET-MAD relaxed them, and then, with every mass set to 25 u, melted the middle of the stack at 5000 K, held it at 3200 K for 4.5 ps, cooled it to 1400 K in 9 ps and then to 100 K, and relaxed it. r²SCAN at 500 eV (PAW, Γ point, dipole correction) then relaxed it for up to 12 steps, towards 0.12 eV/Å. Atoms tagged 0 stayed where the potentials put them, and those tagged 2 moved as one body. The undoped stacks' and crystalline oxides' values were calculated beforehand in the DFT code, with the same PAW files. A threshold shift is the vacuum step of a blank, which is the same stack with a layer of HfO₂, less this stack's.", "check_against_measurements": "This method missed its check: for six elements, differences between mean shifts were 0.32 V off, where 0.25 was allowed and predicting no change gives 0.44. That supports a large change's direction, and not its size. The other quantities are unchecked. No measured shift was compared for Ge. No measured shift was compared for Tl.", "limits": "There is no silicon channel, gate metal or fixed charge, and the layer was put at the interface by hand. The potentials have no explicit long-range electrostatics. PET-MAD's energies favour large dipoles more than r²SCAN's do, so it probably exaggerates differences between layers. The slab's free faces can set its gap. The melt's height is fixed by an assumed volume for each oxide, which the added thickness mostly repeats.", "note": "This is one small glass. Its step scatters from glass to glass by 0.6 to 1.2 V, depending on the layer, so only the mean of many is a prediction. A state's shares are as the DFT code divides it among the atoms, and another division would give other shares.", "zero_of_the_shifts": "The blank only adds HfO₂ to HfO₂, which should shift nothing, yet its vacuum step lies 0.26 ± 0.05 V from that of the stack with no layer, for an unknown cause. So the zero of these shifts is unsure by about that much, and those from the blank were mostly more negative than the measured ones.", "threshold_shift_of_all_cells_V": {"mean": -0.809, "standard_error": 0.084, "cells": 128, "mean_from_the_stack_with_no_layer": -0.544}, "r2SCAN": {"vacuum_step_hafnia_less_silica_eV": -0.615, "slab_gap_eV": 3.421, "highest_filled_state_shares": {"O": 0.74, "Si": 0.03, "Hf": 0.02, "Tl": 0.21, "Ge": 0.0}, "lowest_empty_state_shares": {"O": 0.45, "Si": 0.02, "Hf": 0.05, "Tl": 0.38, "Ge": 0.1}, "threshold_shift_V": -1.087, "largest_force_left_eV_per_angstrom": 0.1, "dopants": {"Ge": {"effective_coordination_number": 4.1, "oxygen_bond_angstrom": 1.773, "share_of_its_oxygens_on_Si": 0.27, "share_of_its_oxygens_on_Hf": 0.67}, "Tl": {"effective_coordination_number": 3.29, "oxygen_bond_angstrom": 2.683, "share_of_its_oxygens_on_Si": 0.25, "share_of_its_oxygens_on_Hf": 0.75}}, "Si_O_Si_bridges": 45, "oxygens_on_one_Si": 6, "O_O_bonds": 0}, "structure_from_the_learned_potentials": {"cell_angstrom": [10.5, 10.5, 29.0], "elements": "O O O O O Si Si Si Si O Si Si O O O O O O O O Si Si O O Si Si O O O O Si O O Si Si O O Si O O Si Si Si Si O Si O O O O O O Si Si O O O Si O O O O O Si O O O O O Si O O Hf O Hf Hf Hf Hf O O O O O O O O O O O Hf O O O O O O O O O O O O O O Hf Hf Hf O O O O O Hf Hf Hf O O O O O Hf Hf Hf Hf Hf Hf O Hf O Hf Hf O O O O O Hf Hf O O Hf O O O O O O Tl O Tl O Tl O Ge O O Ge O Ge O Tl Ge", "tags": "011010011110010011100101011000111100001111111011100001110000000000111001221111211121211221222121121212211212212121211212122122221122111121222112111111111111111111", "positions_angstrom": [[1.5, 6.109, 8.57], [8.7, 3.707, 12.307], [8.618, 10.345, 14.524], [9.453, 1.032, 5.243], [10.172, 8.054, 11.97], [4.208, 8.184, 6.248], [9.647, 2.476, 6.038], [9.672, 6.586, 11.522], [0.921, 8.818, 11.234], [3.919, 9.493, 10.629], [7.783, 3.935, 9.48], [3.072, 6.487, 8.437], [7.533, 4.379, 7.94], [0.152, 5.284, 11.785], [8.498, 3.562, 5.625], [2.8, 2.696, 7.562], [2.041, 1.458, 9.721], [0.443, 2.574, 11.418], [4.756, 7.556, 12.301], [9.347, 2.106, 7.601], [7.524, 4.675, 6.353], [10.002, 3.847, 11.325], [7.769, 8.031, 7.682], [4.864, 2.506, 13.702], [6.704, 9.218, 7.712], [0.266, 7.131, 8.892], [9.577, 6.637, 9.895], [3.265, 4.152, 5.478], [8.193, 6.123, 5.969], [9.105, 8.671, 5.442], [1.501, 1.377, 11.215], [5.767, 3.513, 16.011], [8.933, 0.468, 9.78], [7.681, 1.09, 10.661], [9.963, 10.041, 5.755], [0.976, 9.902, 5.235], [5.645, 8.907, 6.527], [2.952, 1.328, 8.427], [6.226, 0.356, 10.767], [4.397, 5.047, 18.01], [7.482, 4.798, 12.212], [3.719, 7.92, 11.158], [8.565, 1.278, 13.756], [6.132, 3.182, 14.498], [0.842, 8.478, 9.631], [2.338, 2.895, 6.006], [8.231, 1.048, 12.176], [3.623, 6.84, 9.937], [6.969, 4.78, 10.652], [3.351, 7.867, 7.602], [0.69, 3.065, 5.874], [9.98, 10.101, 7.377], [4.397, 5.188, 6.116], [5.075, 10.224, 9.794], [5.882, 9.034, 9.076], [6.518, 4.486, 13.474], [5.934, 4.643, 5.913], [2.359, 10.478, 5.85], [3.961, 5.355, 7.685], [3.424, 9.337, 5.428], [2.252, 0.192, 7.482], [2.692, 1.472, 5.256], [4.458, 0.77, 8.691], [8.807, 7.499, 6.575], [10.143, 7.243, 7.438], [4.354, 6.725, 5.501], [7.41, 2.181, 14.41], [9.383, 3.974, 9.826], [7.302, 2.426, 9.831], [9.003, 0.622, 8.158], [7.481, 0.161, 7.729], [2.227, 8.09, 11.844], [3.992, 4.982, 23.336], [5.142, 3.231, 23.761], [8.208, 8.59, 19.672], [5.666, 3.272, 18.184], [0.398, 10.359, 18.247], [8.224, 1.488, 19.593], [10.392, 3.24, 23.765], [1.595, 10.28, 20.034], [4.223, 1.709, 17.813], [1.616, 3.237, 20.069], [2.7, 3.238, 23.712], [9.43, 10.165, 19.75], [5.462, 4.982, 21.947], [1.701, 1.683, 17.995], [1.589, 6.592, 20.174], [5.461, 8.484, 21.944], [10.388, 10.24, 23.76], [3.212, 0.569, 16.457], [7.947, 10.238, 23.71], [7.989, 8.488, 21.753], [5.463, 1.485, 21.942], [6.789, 1.438, 18.152], [2.697, 10.235, 23.707], [9.38, 6.906, 19.768], [9.698, 1.562, 18.139], [2.741, 1.49, 21.752], [10.049, 1.95, 13.921], [2.739, 8.489, 21.748], [6.896, 10.23, 20.098], [5.139, 10.234, 23.757], [5.137, 6.732, 23.759], [4.08, 6.719, 19.974], [5.549, 6.708, 18.588], [1.327, 10.24, 22.234], [3.022, 1.524, 19.599], [7.99, 4.986, 21.755], [10.388, 6.737, 23.761], [2.39, 9.782, 17.623], [7.945, 6.741, 23.71], [9.345, 3.31, 19.831], [6.581, 3.234, 22.235], [5.63, 10.105, 18.252], [1.331, 3.241, 22.236], [4.153, 10.26, 19.668], [6.858, 6.717, 20.152], [7.992, 1.49, 21.754], [4.36, 8.244, 18.065], [7.949, 3.238, 23.712], [3.071, 4.95, 19.673], [3.99, 8.483, 23.333], [9.24, 8.487, 23.338], [8.213, 5.021, 19.635], [6.577, 6.734, 22.236], [9.243, 4.987, 23.339], [2.696, 6.739, 23.703], [3.995, 1.484, 23.336], [10.247, 7.96, 14.944], [0.314, 3.295, 18.404], [6.578, 10.236, 22.235], [0.212, 8.489, 21.948], [4.201, 3.215, 19.769], [6.856, 3.268, 20.0], [6.857, 8.409, 18.174], [0.587, 0.305, 15.905], [9.244, 1.489, 23.339], [2.856, 8.535, 19.425], [0.213, 1.493, 21.948], [2.741, 4.984, 21.75], [1.326, 6.738, 22.232], [9.333, 9.396, 17.257], [2.326, 2.271, 15.024], [0.211, 4.988, 21.946], [9.764, 5.19, 18.149], [3.354, 0.018, 14.365], [4.968, 10.216, 16.393], [6.838, 8.672, 12.787], [1.004, 8.041, 18.276], [2.91, 4.978, 15.964], [8.25, 6.277, 12.3], [9.13, 5.863, 15.541], [0.206, 3.396, 16.29], [0.54, 2.016, 15.35], [1.675, 5.11, 18.171], [0.886, 10.41, 11.532], [3.399, 1.595, 13.697], [2.78, 1.758, 12.115], [0.403, 6.482, 18.818], [6.914, 5.063, 18.116], [3.629, 8.063, 14.561], [9.754, 9.447, 15.569]]}, "structure_after_r2SCAN": {"cell_angstrom": [10.5, 10.5, 29.0], "elements": "O O O O O Si Si Si Si O Si Si O O O O O O O O Si Si O O Si Si O O O O Si O O Si Si O O Si O O Si Si Si Si O Si O O O O O O Si Si O O O Si O O O O O Si O O O O O Si O O Hf O Hf Hf Hf Hf O O O O O O O O O O O Hf O O O O O O O O O O O O O O Hf Hf Hf O O O O O Hf Hf Hf O O O O O Hf Hf Hf Hf Hf Hf O Hf O Hf Hf O O O O O Hf Hf O O Hf O O O O O O Tl O Tl O Tl O Ge O O Ge O Ge O Tl Ge", "tags": "011010011110010011100101011000111100001111111011100001110000000000111001221111211121211221222121121212211212212121211212122122221122111121222112111111111111111111", "positions_angstrom": [[1.5, 6.109, 8.57], [8.772, 3.816, 12.252], [8.759, 10.412, 14.564], [9.453, 1.032, 5.243], [10.165, 8.188, 11.934], [4.208, 8.184, 6.248], [9.647, 2.476, 6.038], [9.664, 6.715, 11.508], [0.923, 8.909, 11.18], [3.957, 9.502, 10.661], [7.847, 3.963, 9.471], [3.072, 6.487, 8.437], [7.533, 4.379, 7.94], [0.185, 5.428, 11.753], [8.498, 3.562, 5.625], [2.8, 2.696, 7.562], [1.966, 1.481, 9.652], [0.561, 2.724, 11.413], [4.696, 7.506, 12.346], [9.347, 2.106, 7.601], [7.524, 4.675, 6.353], [10.079, 3.972, 11.285], [7.769, 8.031, 7.682], [5.112, 2.447, 13.542], [6.704, 9.218, 7.712], [0.283, 7.163, 8.886], [9.574, 6.725, 9.882], [3.265, 4.152, 5.478], [8.193, 6.123, 5.969], [9.105, 8.671, 5.442], [1.528, 1.461, 11.172], [5.918, 3.626, 15.833], [8.953, 0.464, 9.776], [7.719, 1.098, 10.675], [9.963, 10.041, 5.755], [0.976, 9.902, 5.235], [5.645, 8.907, 6.527], [2.952, 1.328, 8.427], [6.249, 0.399, 10.763], [4.903, 5.254, 17.782], [7.551, 4.914, 12.14], [3.726, 7.922, 11.19], [8.726, 1.31, 13.727], [6.316, 3.222, 14.346], [0.862, 8.535, 9.585], [2.338, 2.895, 6.006], [8.298, 1.065, 12.179], [3.603, 6.86, 9.939], [7.035, 4.857, 10.59], [3.351, 7.867, 7.602], [0.69, 3.065, 5.874], [9.98, 10.101, 7.377], [4.397, 5.188, 6.116], [5.1, 10.234, 9.812], [5.887, 9.048, 9.072], [6.581, 4.548, 13.372], [5.934, 4.643, 5.913], [2.359, 10.478, 5.85], [3.961, 5.355, 7.685], [3.424, 9.337, 5.428], [2.252, 0.192, 7.482], [2.692, 1.472, 5.256], [4.458, 0.77, 8.691], [8.807, 7.499, 6.575], [10.143, 7.243, 7.438], [4.354, 6.725, 5.501], [7.643, 2.297, 14.387], [9.456, 4.037, 9.779], [7.382, 2.46, 9.866], [9.003, 0.622, 8.158], [7.481, 0.161, 7.729], [2.201, 8.153, 11.818], [4.543, 5.192, 23.066], [5.693, 3.441, 23.491], [8.767, 8.818, 19.347], [6.145, 3.453, 18.004], [0.908, 10.54, 18.066], [8.754, 1.694, 19.349], [10.943, 3.451, 23.495], [2.136, 10.494, 19.773], [4.749, 1.85, 17.653], [2.148, 3.437, 19.788], [3.251, 3.449, 23.442], [9.987, 10.397, 19.609], [6.013, 5.192, 21.677], [2.202, 1.874, 17.716], [2.114, 6.804, 19.884], [6.012, 8.694, 21.675], [10.939, 10.45, 23.49], [3.757, 0.766, 16.227], [8.498, 10.448, 23.441], [8.54, 8.698, 21.483], [6.014, 1.696, 21.672], [7.316, 1.666, 17.904], [3.248, 10.446, 23.438], [9.923, 7.116, 19.48], [10.214, 1.728, 17.911], [3.292, 1.701, 21.483], [10.235, 1.94, 13.817], [3.29, 8.7, 21.478], [7.439, 10.437, 19.801], [5.69, 10.444, 23.488], [5.688, 6.942, 23.49], [4.612, 6.934, 19.728], [6.061, 6.921, 18.334], [1.878, 10.451, 21.965], [3.524, 1.716, 19.357], [8.541, 5.197, 21.486], [10.939, 6.947, 23.491], [2.921, 10.0, 17.36], [8.496, 6.951, 23.441], [9.875, 3.53, 19.55], [7.132, 3.445, 21.965], [6.146, 10.323, 18.027], [1.882, 3.451, 21.967], [4.674, 10.433, 19.443], [7.403, 6.917, 19.864], [8.543, 1.7, 21.484], [4.854, 8.437, 17.786], [8.5, 3.448, 23.442], [3.578, 5.166, 19.408], [4.541, 8.694, 23.064], [9.791, 8.697, 23.069], [8.732, 5.242, 19.361], [7.128, 6.944, 21.966], [9.794, 5.197, 23.07], [3.247, 6.949, 23.434], [4.546, 1.694, 23.066], [10.522, 8.087, 14.917], [0.829, 3.495, 18.14], [7.129, 10.446, 21.965], [0.762, 8.7, 21.679], [4.717, 3.426, 19.545], [7.388, 3.494, 19.749], [7.327, 8.605, 17.908], [0.817, 0.347, 15.757], [9.795, 1.7, 23.07], [3.405, 8.73, 19.169], [0.764, 1.703, 21.679], [3.292, 5.194, 21.481], [1.876, 6.948, 21.962], [9.702, 9.495, 17.287], [2.594, 2.236, 14.805], [0.762, 5.198, 21.677], [10.264, 5.396, 17.855], [3.738, -0.004, 14.172], [5.532, 10.472, 16.137], [6.055, 8.988, 13.71], [1.529, 8.26, 17.985], [3.584, 5.036, 15.642], [8.265, 6.389, 12.276], [9.363, 5.681, 15.444], [0.55, 3.508, 16.035], [0.818, 2.053, 15.186], [2.173, 5.302, 17.896], [0.913, 10.501, 11.521], [3.631, 1.558, 13.47], [2.908, 1.784, 11.949], [0.93, 6.687, 18.517], [7.438, 5.245, 17.813], [2.474, 8.068, 14.599], [9.946, 9.55, 15.554]]}, "run_times": ["melt and quench of 2 cells with the learned potential PET-MAD, 64 runs (162 atoms): 2,270 to 5,699 s each on 4 vCPUs (AMD EPYC, Intel Xeon).", "r²SCAN relaxation, 128 runs (162 atoms): 89 to 699 s each on 16 vCPUs (AMD EPYC, Intel Xeon).", "HSE06 single point, 4 runs (162 atoms): 408 to 1,136 s each on 16 vCPUs (AMD EPYC, Intel Xeon)."]}